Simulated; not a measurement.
{"material": "amorphous Si₇₆H₁₀N₇O₇ at 2.179 g/cm³", "family": "covalent amorphous films", "design": {"base": "Si", "second": "N", "second_percent": 7, "third": "O", "third_percent": 7, "fourth": "H", "fourth_percent": 10, "packing": 92}, "nominal_atomic_percent": {"H": 10.0, "N": 7.0, "O": 7.0, "Si": 76.0}, "method": "One cell of this glass, which learned potentials quenched from the melt and DFT then relaxed. One cell's values scatter about the glass's. Springs hindered gas molecules from forming while it was hot, and O from bonding to C or H. The density is an input. So fast a quench leaves far more dangling bonds than a real film has, and the composition may really crystallise or unmix. VASP then calculated the cells in r²SCAN+rVV10 at one k-point, without spin. A cell counts as relaxed if no force is over 0.15 eV/Å. A learned potential proposes how the ions follow a strain or a field, and directions in which it slides are pinned. That can leave one cell's modulus a fifth too high. The moduli are Voigt's averages, an upper bound. Neighbours are counted within 0.4 Å of the sum of their covalent radii but not across four-membered rings, and their means are over the atoms other than hydrogen. The mean bond length averages each kind of bond's median, and leaves out bonds to hydrogen. The formation energy is from the elements' crystals and molecules, whose runs had their own cutoff and k-meshes, with no correction. The electrons' responses are plain r²SCAN's. The spectrum is of independent electrons on a finer mesh, with the empty bands raised by HSE06's shift. The index is at 633 nm, from ε∞ in a finite field, with that spectrum's dispersion. A defect's absorption can pull a cell's index below √ε∞.", "check_against_measurements": {"summary": "Against measurements on deposited films, at their measured densities, this method's mean error, and its root-mean-square error in a change, were: Young's modulus 15% high and 31% (9 cases, and 4 with no value); index 31% high and 76% (10 cases, and 7 with no value); dielectric constant κ 4% low and 23% (13 cases, and 1 with no value). Over amorphous materials of all sorts, they were 1% high and 2% for 50 bond lengths, and 1% high and 13% for 53 coordination numbers. The index did no better than predicting no change. No formation energy or thermal conductivity was compared.", "properties": {"Young's modulus": {"bar": "missed, with an error in a change of 31%, against a bar of 22% and 143% for predicting no change", "least_change_taken_as_resolved": "37%"}, "dielectric constant κ": {"bar": "missed, with an error in a change of 23%, against a bar of 15% and 40% for predicting no change", "least_change_taken_as_resolved": "27%"}, "mean bond length": {"bar": "missed, with an error in a change of 2.7% among films, against a bar of 2% and 22% for predicting no change", "least_change_taken_as_resolved": "4%"}, "mean coordination number": {"bar": "missed, with an error in a change of 13% (15% among films), against a bar of 10% and 69% for predicting no change", "least_change_taken_as_resolved": "17%"}}, "failed": {"refractive index": "an error in a change of 76%, against a bar of 3.5% and 18% for predicting no change"}}, "atoms_in_the_cell": {"H": 11, "N": 7, "O": 8, "Si": 82}, "density_g_per_cm3": 2.179, "youngs_modulus_gpa": 94.943, "mean_coordination": 3.742, "mean_bond_length_angstrom": 2.216, "formation_energy_ev_per_atom": -0.198, "pressure_gpa": 0.592, "static_dielectric_constant": 10.815, "refractive_index": 3.585, "bulk_modulus_gpa": 62.181, "shear_modulus_gpa": 38.114, "electronic_dielectric_constant": 9.385, "hse06_gap_between_levels_at_gamma_ev": 1.454, "failures": [], "structure_from_the_learned_potential": {"cubic_cell_side_angstrom": 12.463, "positions_angstrom": {"H": [[1.222, 0.493, 8.13], [3.85, 9.703, 10.279], [3.793, 5.37, 4.049], [2.024, 12.19, 4.461], [1.302, 4.219, 9.116], [1.213, 7.233, 6.021], [2.855, 7.487, 3.302], [4.683, 7.198, 4.728], [1.411, 4.529, 5.464], [0.487, 9.769, 7.055], [11.331, 12.006, 5.202]], "N": [[4.636, 6.362, 1.75], [10.6, 3.455, 1.271], [2.048, 5.306, 2.164], [12.274, 2.942, 11.582], [11.859, 5.133, 3.039], [6.569, 11.043, 0.608], [0.048, 5.513, 0.342]], "O": [[5.372, 2.402, 7.095], [4.066, 7.153, 7.629], [4.345, 4.774, 6.622], [0.44, 2.435, 6.519], [4.482, 11.927, 5.087], [2.933, 2.596, 5.985], [4.804, 12.376, 7.712], [4.02, 9.925, 6.792]], "Si": [[6.296, 9.274, 0.644], [10.706, 3.549, 8.545], [0.878, 0.534, 9.574], [5.5, 9.273, 9.569], [0.726, 8.4, 1.687], [11.294, 2.123, 6.704], [11.394, 4.23, 12.363], [5.316, 12.055, 3.631], [0.477, 5.97, 1.963], [9.491, 1.188, 10.403], [6.767, 7.37, 10.147], [6.658, 1.473, 3.665], [11.352, 3.455, 2.851], [10.082, 2.844, 4.791], [6.255, 1.785, 11.844], [3.636, 11.949, 12.184], [5.446, 3.347, 4.052], [10.76, 10.028, 2.815], [9.434, 6.324, 7.208], [3.354, 6.158, 2.888], [2.034, 4.682, 10.342], [1.552, 3.032, 11.926], [8.875, 3.37, 1.012], [10.922, 12.156, 6.643], [6.873, 8.533, 2.77], [5.951, 11.892, 11.655], [8.619, 4.476, 9.528], [7.156, 10.471, 6.163], [11.133, 6.003, 4.326], [8.698, 7.192, 2.33], [7.073, 11.037, 9.703], [4.412, 2.935, 1.917], [7.359, 1.639, 1.474], [8.693, 0.978, 4.581], [4.281, 4.654, 9.871], [4.421, 3.236, 6.078], [4.953, 11.267, 6.503], [5.577, 5.004, 1.088], [11.874, 11.132, 0.06], [11.218, 9.405, 9.606], [3.829, 0.398, 1.944], [7.298, 6.305, 8.157], [4.473, 7.512, 0.399], [0.471, 10.851, 10.473], [12.284, 6.72, 6.187], [9.189, 4.963, 5.286], [2.24, 8.073, 12.417], [8.05, 11.925, 1.063], [11.504, 9.976, 7.37], [10.23, 8.065, 3.908], [0.877, 6.375, 11.458], [10.399, 8.238, 6.217], [9.649, 7.312, 0.25], [2.207, 3.615, 1.716], [6.157, 7.214, 4.563], [9.099, 10.133, 10.518], [2.661, 1.233, 10.947], [0.925, 2.311, 3.195], [9.042, 11.583, 3.131], [2.549, 10.051, 11.241], [4.862, 5.705, 7.852], [7.714, 5.099, 2.055], [1.467, 3.042, 5.407], [11.527, 5.696, 8.111], [7.113, 10.527, 3.842], [1.731, 0.096, 3.049], [6.886, 8.184, 6.582], [4.621, 2.313, 10.211], [11.672, 2.139, 10.136], [7.052, 5.054, 4.252], [9.711, 11.878, 11.901], [10.013, 5.643, 11.074], [8.011, 8.483, 11.689], [4.818, 8.633, 7.491], [8.212, 2.93, 11.249], [11.174, 8.999, 0.686], [5.573, 1.281, 8.271], [5.432, 5.945, 11.391], [0.424, 10.759, 2.199], [11.608, 7.049, 10.005], [7.828, 0.561, 8.66], [8.616, 12.246, 6.61]]}}, "structure_relaxed_by_dft": {"cubic_cell_side_angstrom": 12.463, "positions_angstrom": {"H": [[1.213, 0.46, 8.109], [3.407, 9.745, 10.036], [3.807, 5.4, 4.085], [2.016, 12.281, 4.482], [1.274, 4.182, 9.133], [1.185, 7.275, 6.115], [2.84, 7.509, 3.356], [4.727, 7.181, 4.859], [1.432, 4.517, 5.477], [0.455, 9.805, 7.084], [11.36, 12.005, 5.203]], "N": [[4.628, 6.403, 1.773], [10.578, 3.466, 1.304], [2.06, 5.329, 2.177], [12.282, 2.922, 11.624], [11.853, 5.153, 3.051], [6.567, 10.989, 0.565], [0.058, 5.496, 0.364]], "O": [[5.426, 2.364, 7.043], [4.176, 7.151, 7.533], [4.359, 4.727, 6.642], [0.46, 2.381, 6.475], [4.374, 11.987, 5.073], [2.963, 2.563, 5.958], [4.758, 12.394, 7.738], [3.945, 9.963, 6.765]], "Si": [[6.257, 9.224, 0.643], [10.788, 3.52, 8.545], [0.883, 0.52, 9.557], [6.216, 9.047, 8.978], [0.725, 8.401, 1.738], [11.313, 2.108, 6.691], [11.394, 4.212, 12.392], [5.22, 12.101, 3.622], [0.481, 5.985, 1.977], [9.529, 1.162, 10.436], [6.911, 7.181, 10.171], [6.628, 1.47, 3.653], [11.358, 3.469, 2.869], [10.085, 2.852, 4.796], [6.265, 1.71, 11.771], [3.625, 11.913, 12.142], [5.466, 3.383, 4.031], [10.73, 10.023, 2.84], [9.339, 6.362, 7.234], [3.354, 6.184, 2.92], [2.013, 4.678, 10.341], [1.572, 3.028, 11.943], [8.844, 3.384, 1.053], [10.906, 12.159, 6.633], [6.803, 8.538, 2.809], [5.94, 11.811, 11.589], [8.729, 4.334, 9.561], [7.072, 10.61, 6.062], [11.147, 6.046, 4.341], [8.67, 7.272, 2.36], [7.194, 11.043, 9.661], [4.454, 2.992, 1.906], [7.305, 1.62, 1.443], [8.678, 1.005, 4.553], [4.251, 4.683, 9.877], [4.452, 3.207, 6.045], [4.884, 11.328, 6.485], [5.599, 5.062, 1.096], [11.866, 11.118, 0.103], [11.195, 9.39, 9.625], [3.777, 0.418, 1.904], [7.364, 5.853, 8.352], [4.42, 7.55, 0.412], [0.413, 10.864, 10.503], [12.257, 6.751, 6.233], [9.212, 4.977, 5.311], [2.195, 8.095, 12.428], [8.024, 11.907, 1.051], [11.465, 9.988, 7.388], [10.198, 8.076, 3.945], [0.866, 6.369, 11.466], [10.346, 8.255, 6.258], [9.671, 7.298, 0.302], [2.244, 3.639, 1.707], [6.203, 7.247, 4.694], [9.123, 10.114, 10.581], [2.671, 1.229, 10.926], [0.94, 2.345, 3.172], [9.025, 11.604, 3.108], [2.479, 10.036, 11.183], [4.897, 5.678, 7.848], [7.717, 5.158, 2.082], [1.496, 3.031, 5.392], [11.46, 5.709, 8.117], [7.032, 10.605, 3.761], [1.697, 0.123, 3.059], [7.051, 8.387, 6.625], [4.614, 2.336, 10.189], [11.702, 2.124, 10.155], [7.074, 5.077, 4.301], [9.724, 11.869, 11.948], [10.017, 5.628, 11.123], [8.019, 8.438, 11.716], [4.821, 8.662, 7.295], [8.232, 2.88, 11.292], [11.181, 8.994, 0.734], [5.576, 1.285, 8.267], [5.374, 5.987, 11.406], [0.398, 10.773, 2.255], [11.585, 7.034, 10.027], [7.861, 0.599, 8.654], [8.599, 12.29, 6.579]]}}, "run_times": ["melt and quenches on learned NEPs in LAMMPS, and an anneal on PET-MAD-S 1.6, 6 runs (105 to 108 atoms): 3,809 to 4,463 s each on 4 vCPUs (AMD EPYC).", "r²SCAN+rVV10 relaxation in VASP, 6 runs (105 to 108 atoms): 704 to 1,943 s each on 16 vCPUs (AMD EPYC, Intel Xeon).", "r²SCAN response to a field in VASP, 3 runs (105 to 108 atoms): 1,631 to 4,186 s each on 16 vCPUs (AMD EPYC).", "r²SCAN+rVV10 force constants in VASP, 3 runs (105 to 108 atoms): 809 to 1,386 s each on 16 vCPUs (AMD EPYC).", "r²SCAN+rVV10 elastic constants in VASP, 6 runs (105 to 108 atoms): 846 to 1,785 s each on 16 vCPUs (AMD EPYC, Intel Xeon).", "HSE06 levels in VASP, 4 runs (105 to 108 atoms): 172 to 218 s each on 16 vCPUs (AMD EPYC).", "r²SCAN optical spectrum in VASP, 4 runs (105 to 108 atoms): 563 to 827 s each on 16 vCPUs (AMD EPYC, Intel Xeon).", "r²SCAN response to a field in VASP (again, by damped steps, as the Born charges had missed their sum rule) (105 atoms): 3,901 s on 16 vCPUs (AMD EPYC).", "r²SCAN response to a field in VASP, with no result: 116 s on 16 vCPUs (AMD EPYC)."]}